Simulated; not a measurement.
{"step": "CH3NCH* → CH3NC* + H*", "face": "γ-TiAl(110)", "about": "Part of a network of reactions for the thermal atomic layer deposition of TiAl on itself. The slab was cut from the crystal at rev-vdW-DF2's lattice (a = 2.808, c = 4.064 Å), and is 8.4 Å thick, with its lowest 57% of atoms held and Al outermost. Its indices are those of the usual four-atom cell, whose a is √2 times that one. In rev-vdW-DF2 it had the lowest surface energy, by only 1 to 3%, of 8 endings of 5 low-index faces that aren't polar, each in its smallest cell, at chemical potentials midway between those of the film's equilibria with its two neighbouring solids. In rev-vdW-DF2's tests of this slab with Cl, CO and an adatom, a finer k-mesh than the energies' moved an energy of adsorption by up to 0.02 eV (1.3%), a wider cell (where the site was the same) by 0.02 eV (1.4%), and more held layers by 0.09 eV (6.0%), where the percentages are of those energies' mean size. The film is taken to be this form of the crystal, though it may grow in another, or be amorphous. The clean slab has no moment in rev-vdW-DF2, but r²SCAN+rVV10 has a magnetic state that is 5 meV an atom lower, which isn't used.", "method": "Plane-wave PAW DFT in our DFT code. rev-vdW-DF2 made the structures and vibrations, from starts that learned potentials proposed, and r²SCAN+rVV10, optB88-vdW and RPBE are single points on those structures. optB88-vdW is close kin to rev-vdW-DF2, so their agreement shows little, and RPBE has no dispersion, so it binds large fragments too weakly. A star marks what is adsorbed. Each fragment is alone in its cell on a clean face, where a film that grows is crowded and rough. Energies are electronic, with no zero-point energy unless they say so. The slab is Al48Ti36, with its lowest 48 atoms held, in a cell of 1.37 nm² by 25 Å, with a dipole correction. Its k-mesh is 2×2 shifted for structures and 3×3 for energies, which are extrapolated from a Gaussian smearing of 0.2 eV. Each energy had a search for lower electronic states. rev-vdW-DF2's also tested for a magnet, and the other methods have spin only where it found one. Wavenumbers are with the slab held still, so by the reduced mass the stretch of a bond to one of its atoms is too low, by up to about half where that atom is much the lighter. Reactants and products are each at their lowest found, and apart, from runs that aren't among those timed here. Atoms count as bonded within 1.22 times the sum of their covalent radii plus 0.1 Å, and hollows of different stacking aren't told apart.", "search": "The learned potential PET-MAD began 18 scans and 40 guesses with the bonds half made, and refined the lowest, which it also tried at 24 other places. Another learned potential climbed from 32 copies of the lowest tops. DFT tried 1 of the lowest paths, and a lower one may exist. Moves between sites and conformers are taken to be faster than the step. One calculator jumped between all these structures, which is the likely cause of any warning on its trajectory's energy.", "known_errors": ["Against 15 barriers of small molecules on Ru, Rh, Ir and NiAl, derived from measurements (three are those of functionals that match molecular beams, one of them RPBE), the mean absolute error was 0.41 eV (46% of the mean size) in rev-vdW-DF2, 0.50 (55%) in r²SCAN+rVV10, 0.35 (39%) in optB88-vdW and 0.16 (18%) in RPBE. On average rev-vdW-DF2 put the 7 from the gas 0.56 eV (77%) too low, the 5 splittings on the surface 0.29 eV (31%) too low and the 3 recombinations 0.28 eV (22%) too high. In rev-vdW-DF2, 29 differences between them of over 0.2 eV (0.87 on average) were 58% off, and 86% had the right sign. So rev-vdW-DF2 missed our pass mark (0.2 eV and 25%, with differences under 50% off and 85% right in sign). RPBE met it. Trends between faces are barely tested. No measured case had a halogen, a precursor or a large ligand, or was on Mo or a silicide.", "A random 162 steps were searched again on PET-MAD alone, about three times as hard and from another seed. In rev-vdW-DF2 its top was over 0.1 eV lower (about 14% of a typical barrier) in 24, and that much higher in 11. Only 10 of the lower ones were converged saddles that lead to the products, and those were at most 0.5 eV lower.", "As a test of the program alone, VASP made r²SCAN+rVV10 single points on the same structures for 1099 steps of smaller fragments without spin. Its barriers differed from our DFT code's by a mean 0.004 eV (0.6% of their mean size), and by at most 0.03."], "outcome": "The top is a saddle that was converged on DFT's forces, with a negative curvature along its mode. DFT relaxations from its two sides gave the structures before and after it. Those could stop at 0.05 eV/Å, so either may be a shelf and no true minimum.", "top_above_the_reactants_eV": {"rev-vdW-DF2": 0.25, "r²SCAN+rVV10": 0.25, "optB88-vdW": 0.26, "RPBE": 0.25, "range": "0.01 eV, 4% of their mean size (0.01 eV without RPBE)"}, "reaction_energy_eV": {"rev-vdW-DF2": -0.4, "r²SCAN+rVV10": -0.46, "optB88-vdW": -0.41, "RPBE": -0.39, "range": "0.07 eV, 17% of their mean size (0.06 eV without RPBE)", "signs": "agree"}, "rates": {"about": "By transition-state theory, at kT/h over the highest in free energy of the top and the two sides, with no tunnelling, diffusion or count of equivalent paths. Where two fragments meet, a constant is per site, and is to be multiplied by both coverages. The adsorbate's atoms vibrate harmonically on a rigid slab, with imaginary modes and those under 50 cm⁻¹ raised to that, which understates the entropy of what is loosely bound.", "°C": [200, 300, 400], "forward": {"rev-vdW-DF2_zero_point_change_to_the_top_eV": -0.12, "rev-vdW-DF2_prefactor_over_the_top_at_300_°C_per_s": "1.3e+13", "log10_rate_constant_per_s": {"rev-vdW-DF2": [11.7, 12.0, 12.2], "r²SCAN+rVV10": [11.7, 12.0, 12.2], "optB88-vdW": [11.5, 11.9, 12.1], "RPBE": [11.7, 12.0, 12.2], "range": [0.2, 0.1, 0.1], "range_without_RPBE": [0.2, 0.1, 0.1]}}, "backward": {"rev-vdW-DF2_zero_point_change_to_the_top_eV": -0.04, "rev-vdW-DF2_prefactor_over_the_top_at_300_°C_per_s": "8.3e+12", "log10_rate_constant_per_s": {"rev-vdW-DF2": [6.4, 7.5, 8.4], "r²SCAN+rVV10": [5.7, 7.0, 7.9], "optB88-vdW": [6.1, 7.4, 8.2], "RPBE": [6.4, 7.6, 8.4], "range": [0.7, 0.6, 0.5], "range_without_RPBE": [0.7, 0.5, 0.5]}}}, "in_rev-vdW-DF2": {"apart": {"CH3NCH*": "C to 1 Al and 2 Ti; H to 1 Ti; N to 1 Al and 1 Ti", "CH3NC*": "C to 2 Al and 2 Ti; N to 1 Al and 1 Ti", "H*": "H to 1 Al and 2 Ti"}, "along_the_path": {"before": {"eV_against_the_top_on_the_structures_mesh": -0.25, "parting_C1–H2_Å": 1.17, "bonded": "C to 1 Al and 2 Ti; H to 1 Ti; N to 1 Al and 1 Ti"}, "top": {"eV_against_the_top_on_the_structures_mesh": 0.0, "parting_C1–H2_Å": 1.59, "bonded": "C to 1 Al and 2 Ti; H to 1 Al and 1 Ti; N to 1 Al and 1 Ti"}, "after": {"eV_against_the_top_on_the_structures_mesh": -0.64, "parting_C1–H2_Å": 2.67, "bonded": "C to 2 Al and 2 Ti; H to 1 Al and 2 Ti; N to 1 Al and 1 Ti"}}, "at_the_top": {"bonds_to_the_slab_Å": {"C1–Ti(s)": [2.06, 2.19], "C1–Al(s)": [2.06], "H2–Ti(s)": [1.81], "H2–Al(s)": [1.98], "N3–Al(s)": [1.93], "N3–Ti(s)": [2.43]}, "own_bonds_Å": {"C1–N3": 1.36, "N3–C4": 1.46, "C4–H5": 1.1, "C4–H6": 1.1, "C4–H7": 1.1}, "bader_charge_e": -2.28, "bader_charges_e": {"C1": -0.75, "H2": -0.43, "N3": -1.45, "C4": 0.32, "H5": 0.0, "H6": 0.01, "H7": 0.01}, "work_function_eV": {"clean": 4.29, "with_it": 3.94}, "d_band_centre_of_the_bonded_atoms_when_clean_eV": 1.13, "largest_move_of_a_slab_atom_Å": 0.48, "wavenumbers_cm-1": "811i 128 178 186 264 301 391 523 595 655 946 1079 1127 1259 1391 1414 1430 1469 2899 2967 2987", "structure_Å": "C1 0.00 0.00 0.34; H2 -0.66 1.44 0.41; N3 -0.89 -0.76 1.04; C4 -0.56 -1.35 2.34; H5 -1.32 -2.10 2.61; H6 0.42 -1.84 2.30; H7 -0.55 -0.56 3.11; Ti(s) -0.22 -1.59 -1.15; Ti(s) -0.15 1.21 -1.31; Al(s) 2.04 -0.19 0.12; Al(s) -2.23 2.58 -0.01; Al(s) -2.59 -0.29 0.25"}}, "run_times": ["a search for a fragment's poses with the learned potential PET-MAD (91 atoms): 1,331 s on 16 vCPUs (Intel Xeon).", "a search for a step's saddles with the learned potential PET-MAD (91 atoms): 485 s on 16 vCPUs (AMD EPYC).", "rev-vdW-DF2 search for a saddle and its ends in our DFT code, with the learned potential PET-MAD choosing the steps (91 atoms): 347 s on 16 vCPUs (AMD EPYC).", "rev-vdW-DF2 relaxation of a slab in our DFT code (84 atoms): 24 s on 16 vCPUs (AMD EPYC).", "rev-vdW-DF2 single point on a slab in our DFT code, with a search for lower electronic states, 3 runs (84 to 91 atoms): 22 to 260 s each on 16 vCPUs (AMD EPYC).", "r²SCAN+rVV10 single point on a slab in our DFT code, with a search for lower electronic states, 2 runs (84 to 91 atoms): 85 to 223 s each on 16 vCPUs (AMD EPYC, Intel Xeon).", "optB88-vdW single point on a slab in our DFT code, with a search for lower electronic states, 2 runs (84 to 91 atoms): 35 to 45 s each on 16 vCPUs (AMD EPYC).", "RPBE single point on a slab in our DFT code, with a search for lower electronic states, 2 runs (84 to 91 atoms): 26 to 42 s each on 16 vCPUs (AMD EPYC).", "searches for saddles and their ends with a learned potential, and not DFT (91 atoms): 21 s on one shared H100.", "rev-vdW-DF2 force constants of an adsorbate by finite differences in our DFT code, 2 runs (91 atoms): 312 to 417 s each on 16 vCPUs (AMD EPYC, Intel Xeon)."]}